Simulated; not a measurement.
{"property": "binding of a point defect to a dislocation", "host": "BN", "host_structure": "zinc-blende", "dislocation": "perfect screw dislocation", "burgers_vector": "1/2⟨110⟩, 2.55 Å long", "line": "⟨110⟩", "form": "another bonding, which relaxed from the start 'shuffle set, in the middle of a six-membered ring' (rings as seen along the line)", "defect": "Ni in place of B", "series": ["Substitutes for B, and its vacancy, at the perfect screw dislocation (glide set) in c-BN, by defect", "Ni in place of B at the dislocations of c-BN, by dislocation"], "definition": "The defect's energy in the perfect crystal less that at its best place found at the core, each over the same cell without it, so that a positive value means attraction. The defect is defined by the atoms added and removed, and may take any shape. The main value has the Fermi level at the middle of each method's own gap, and on each side the charge that HSE06 makes stable there, among those found. The cores' own bands keep their filling.", "cell": "A periodic cell of 576 atoms, 10.2 Å long along the line, has two straight dislocations of opposite sign. Each lies 13 Å from the nearest other, and the cell was strained to cancel its mean stress, except along the line. They were begun undissociated, and the cell is too small for widely split partials. One dislocation takes the defect.", "method": "Plane-wave PAW DFT in our DFT code, at 0 K, with no vibrations or spin–orbit coupling. Every run has a cutoff of 330 eV (the middle of its fade, and below the program's default for many elements) and Gaussian smearing of 0.01 eV. r²SCAN relaxed the structures, at its own lattice. The values in HSE06 and a dielectric-dependent r²SCAN hybrid (22.4% exact exchange, which is 1/ε∞ in r²SCAN) are single points on those. Each supercell's energy follows our DFT code's search for lower electronic states, magnetic ones included. The reference is a perfect supercell of 576 atoms with the same length along the line. Forces are under 0.02 eV/Å, at the k-point (¼, ¼, ¼). Charged cells have Kumagai and Oba's correction, with r²SCAN's static permittivity (a mean of 6.9), and the two cells are aligned by the potential at the atoms farthest from the cores. A charge counts only where our own test finds its carriers bound to the defect, and not spread through the cell or along a core. A carrier that only a hybrid's own relaxation would trap is missed.", "search": "At the core the learned potential PET-OMat made 53 relaxations, from unlike sites and from random leaps. At each charge of the main search another learned potential relaxed 30 starts. DFT relaxed 8 structures: the lowest of those and some sites picked for their strain or bonding, and at other charges its own lowest. The perfect crystal was searched likewise, with 6 in DFT.", "known_errors": "This kind of calculation missed its small check against measurements. In Si, r²SCAN binds neutral O 44% and neutral B 90% more strongly than measured, and neutral Au 53% more weakly, though measurements average over sites. A weaker check of sites, mostly against images of nitride alloys, passed with 9 of 10: in eight cases in GaN, AlN and diamond (four from one experiment) r²SCAN puts the solute on the observed side of the core, as its size alone would, and in GaN it picks the dislocation that gathers more Al, but not the one that gathers more Mg. Binding energies in other hosts, and the charge levels, are unchecked. In 15 repeats, a cell with 1.8 times the atoms changed r²SCAN's binding by 0.025 eV (3%) on average, and by up to 0.08 eV (20%) for a charged dopant in GaAs. In 5, a longer line changed it by 0.016 eV (1%) on average. In 29 random cases, two searches from different seeds, one twice as wide and neither with exchanges of atoms, gave main values within 0.05 eV in 25. For a vacancy and an interstitial in SiC they differed by 0.6 and 0.7 eV (19 and 66%). In 6 cases the energy at some charge differed by over 0.1 eV, so the other charges and the levels are less sure. On 67 bindings in 14 semiconductors, r²SCAN in VASP differed by 0.024 eV (2%) on average, and at most by 0.18 eV (43%), for Cu in InP. That leaves out five in which VASP ended in another spin state, and those in which it gave no value. In 58 tests of r²SCAN, PBEsol and RPBE on small cells, these settings gave forces within 0.5% of those at 600 eV with the default cores.", "charge": {"at_the_core": -1, "in_the_perfect_crystal": -1}, "binding_energy_eV": {"r²SCAN": 2.07, "HSE06": 2.05, "dielectric-dependent r²SCAN hybrid": 2.08}, "agreement": "All find attraction. They span 0.03 eV, or 1% of their mean size.", "by_charge": {"+2": {"r²SCAN at the core": "not calculated", "r²SCAN in the perfect crystal": "4 N at 1.77 Å, 1.0 μB, and metastable, as freeing carriers to a band gains 0.34 eV"}, "+1": {"r²SCAN at the core": "not calculated", "r²SCAN in the perfect crystal": "4 N at 1.77 Å, 2.0 μB"}, "0": {"r²SCAN at the core": "4 N at 1.79–1.95 Å, 1.0 μB", "r²SCAN in the perfect crystal": "4 N at 1.78–1.79 Å, 3.0 μB", "binding_eV": {"r²SCAN": 1.88, "HSE06": 1.8}}, "−1": {"r²SCAN at the core": "4 N at 1.82–1.90 Å, 2.0 μB", "r²SCAN in the perfect crystal": "4 N at 1.80–1.82 Å, 2.0 μB", "binding_eV": {"r²SCAN": 2.07, "HSE06": 2.05}}, "−2": {"r²SCAN at the core": "not calculated", "r²SCAN in the perfect crystal": "4 N at 1.81–1.83 Å, 1.0 μB"}, "−3": {"r²SCAN at the core": "not calculated", "r²SCAN in the perfect crystal": "4 N at 1.83 Å, 0.0 μB, and metastable, as freeing carriers to a band gains 0.67 eV"}}, "charge_levels": {"about": "Transitions between the charges that count, in eV above the perfect crystal's valence edge, so with no shallow, hydrogen-like ones. HSE06 has only the charges that r²SCAN makes stable in or near its gap, at the core or in the crystal. The core's are given only within the window in which the clean core stays neutral, as judged by the clean array's bands and by opening or forming a bond to trap two carriers, with like trials of one.", "r²SCAN": {"crystal's_gap": 5.0, "in_the_perfect_crystal": {"+1/0": 0.15, "0/−1": 2.45, "−1/−2": 4.43}, "window": [1.66, 3.68], "at_the_core": {"0/−1": 2.27}, "binding_eV_with_the_Fermi_level_at_the_window's_ends": [1.88, 2.07]}, "HSE06": {"crystal's_gap": 5.79, "in_the_perfect_crystal": {"+1/0": 0.13, "0/−1": 2.73, "−1/−2": 5.11}, "window": [1.71, 4.51], "at_the_core": {"0/−1": 2.48}, "binding_eV_with_the_Fermi_level_at_the_window's_ends": [1.8, 2.05]}}, "by_place": {"about": "r²SCAN's binding at each unlike place that it relaxed, with the charge 0 there and in the perfect crystal.", "columns": ["x from the core's middle (Å)", "y", "the clean site's volume (% over the crystal's)", "nearest atoms", "binding (eV)"], "rows": [[0.9, 2.1, 4.6, "4 N at 1.79–1.95 Å, with 1 μB, for 3 in the crystal", 1.88], [2.0, 0.4, 1.1, "4 N at 1.77–1.85 Å, with 1 μB, for 3 in the crystal", 1.52], [-2.5, 0.4, -1.1, "4 N + 1 B at 1.81–2.19 Å, with 1 μB, for 3 in the crystal", 1.17], [-0.6, 0.2, 11.2, "3 N + 1 B at 1.70–1.97 Å", 0.98], [6.4, -6.0, 0.3, "4 N at 1.79 Å", 0.1, "between the dislocations"]]}, "structures_in_r²SCAN": {"about": "Of the main states. Atoms are given in Å from the guest, with z along the line, and at the core y normal to {111}. The crystal's nearest neighbours are 1.56 Å apart. A Löwdin charge depends on its basis, and suits only a comparison of the two places.", "clean_core": {"period_ang": 2.55, "in_5.11_ang_of_line": {"rings_of_3_4_5_or_7_atoms": {}, "atoms_without_their_four_usual_neighbours": {"B bonded to 3 N": 2, "N bonded to 3 B": 2}}, "shortest_and_longest_bonds_ang": {"B–N": [1.35, 1.72]}, "least_and_greatest_bond_angle_deg": [99, 122]}, "at_the_core": {"ang_from_the_core's_middle": 2.4, "clean_site's_Voronoi_volume_percent_over_the_crystal's": 4.6, "clean_site's_neighbours": {"N": 4}, "electron's_potential_energy_at_the_clean_site_over_the_far_atoms'_eV": -0.28, "nearest_atoms": "4 N at 1.82–1.90 Å", "ang_off_its_site": 0.33, "host_atoms_that_moved_over_0.3_bonds": 0, "Lowdin_charge_e": 1.18, "moment_added_to_the_cell_muB": 2.0, "guest's_Hirshfeld_moment_muB": 1.37, "charge_correction_eV": 0.16, "atoms": ["Ni 0.00 0.00 0.00", "N 0.93 -0.46 1.50", "N 1.08 -0.52 -1.41", "N -1.66 -0.37 0.73", "N 0.08 1.86 0.35", "B -2.23 0.21 -0.54", "B 0.19 0.11 -2.35", "N -1.39 -0.35 -1.94", "B 0.95 -1.98 1.08", "B -0.66 2.27 -0.84", "B -1.57 -1.82 0.90", "B 2.33 0.11 1.35", "N -0.42 -2.55 0.82", "B 1.56 2.23 0.22", "B 2.42 0.09 -1.28", "B 1.02 -2.03 -1.57", "B 0.13 0.12 2.80", "N 0.12 1.69 -2.25"]}, "in_the_perfect_crystal": {"nearest_atoms": "4 N at 1.80–1.82 Å", "ang_off_its_site": 0.07, "host_atoms_that_moved_over_0.3_bonds": 0, "Lowdin_charge_e": 1.21, "moment_added_to_the_cell_muB": 2.0, "guest's_Hirshfeld_moment_muB": 1.4, "charge_correction_eV": 0.16, "atoms": ["Ni 0.00 0.00 0.00", "N 0.88 -0.61 1.44", "N -1.72 -0.57 -0.10", "N -0.03 1.81 -0.09", "N 0.82 -0.57 -1.52", "B 0.02 -0.01 2.52", "B 0.76 -2.08 1.25", "B 2.23 -0.01 1.25", "B -2.26 0.00 1.19", "B -0.75 2.14 1.19", "B -1.53 -2.07 -0.08", "B 1.45 2.14 -0.08", "B 0.74 -2.07 -1.38", "B 2.21 0.00 -1.38", "B -2.27 0.01 -1.35", "B 0.01 0.00 -2.64", "B -0.75 2.14 -1.35"]}}, "run_times": ["r²SCAN relaxation of the host alone in the dipole's cell, with a search for lower electronic states, in our DFT code (576 atoms): 15 s on one H100.", "a search of a defect's sites and shapes, with the learned potential PET-OMat, 2 runs (576 atoms): 410 to 464 s each on 16 vCPUs (AMD EPYC).", "r²SCAN relaxation of the defect in the dipole's cell, with a search for lower electronic states, in our DFT code, 8 runs (576 atoms): 21 to 52 s each on one H100.", "relaxations with a learned potential, and not DFT, 9 runs (576 atoms): 5 to 9 s each on one shared H100.", "HSE06 single point of the defect in the dipole's cell, with a search for lower electronic states, in our DFT code, 2 runs (576 atoms): 49 to 57 s each on one H100.", "HSE06 single point of the host alone in the dipole's cell, with a search for lower electronic states, in our DFT code (576 atoms): 22 s on one H100.", "r²SCAN relaxation of carriers that the clean core traps, in the dipole's cell, with a search for lower electronic states, in our DFT code, 8 runs (576 atoms): 23 to 86 s each on one H100.", "HSE06 single point of carriers that the clean core traps, in the dipole's cell, with a search for lower electronic states, in our DFT code (576 atoms): 24 s on one H100.", "dielectric-dependent r²SCAN hybrid single point of the defect in the dipole's cell, with a search for lower electronic states, in our DFT code (576 atoms): 67 s on one H100.", "dielectric-dependent r²SCAN hybrid single point of the host alone in the dipole's cell, with a search for lower electronic states, in our DFT code (576 atoms): 36 s on one H100.", "r²SCAN relaxation of the host alone in the perfect supercell, with a search for lower electronic states, in our DFT code (576 atoms): 13 s on one H100.", "r²SCAN relaxation of the defect in the perfect supercell, with a search for lower electronic states, in our DFT code, 6 runs (576 atoms): 20 to 37 s each on one H100.", "HSE06 single point of the defect in the perfect supercell, with a search for lower electronic states, in our DFT code, 5 runs (576 atoms): 34 to 103 s each on one H100.", "HSE06 single point of the host alone in the perfect supercell, with a search for lower electronic states, in our DFT code (576 atoms): 31 s on one H100.", "dielectric-dependent r²SCAN hybrid single point of the defect in the perfect supercell, with a search for lower electronic states, in our DFT code (576 atoms): 91 s on one H100.", "dielectric-dependent r²SCAN hybrid single point of the host alone in the perfect supercell, with a search for lower electronic states, in our DFT code (576 atoms): 41 s on one H100."]}